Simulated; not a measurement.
{"formula": "Ca3BiN", "space_group": "Pm-3m", "property": "point defect", "of": {"defect": "La on Ca's site"}, "method": {"name": "HSE06 supercell at one k-point, with the atoms held where r²SCAN left them after a search in PBEsol, and corrected for its size", "program": "VASP 6.6.1, with our DFT code for the band gap and the permittivities, and pydefect 0.10.1 for the correction", "known_error": "Twenty donors' levels were 0.13 eV from measured ones on average, but the eight deeper than 0.1 eV were 0.3 off and the worst 1.2."}, "notes": ["Charges from +1 to −1 were calculated, in a supercell of 50 atoms whose images lie 10.9 Å apart. There, at one mean-value k-point, away from Γ, VASP relaxed nine defect structures with PBEsol, and then, with r²SCAN, the best at each charge that the defect held. A relaxation stops, often at its first step in the second functional, once it is predicted to gain under 4 meV more in the first or 8 meV in the second, and that gain is counted. One that runs out of steps may have up to 50 meV left. The size correction (after Kumagai and Oba) uses a static permittivity of 24.", "Only the nearest neighbours are listed, so longer bonds may be left out.", "A shallow level's depth isn't the hybrid's own, since the model takes its mass and permittivity from the study in r²SCAN.", "The remaining notes are on the crystal's structure and ground state.", "The ground state's two gaps alone don't show whether spin–orbit coupling has inverted the bands.", "Without spin–orbit coupling, the gap in r²SCAN of a compound of Pb, Bi or Po can be far wider than the real one, as it is in PbTe and Bi₂Te₃.", "With spin–orbit coupling a gap in r²SCAN is usually too narrow, unless the bands are inverted, so it needn't be nearer the real one than the gap without."], "caution": "Some of these results are doubtful; see the notes after them.", "structure": {"cell": {"a": 4.885}, "sites": [["Ca", "3c", 0, 0.5, 0.5], ["Bi", "1a", 0, 0, 0], ["N", "1b", 0.5, 0.5, 0.5]], "relaxed_in": "r²SCAN", "starting_structure": "a measured one from the Crystallography Open Database"}, "values": {"host_band_gap_eV": 1.05, "stable_charges": [1, 0], "transition_levels": [{"charges": "+1/0", "above_valence_band_eV": 1.05, "below_conduction_band_eV": 0.0, "kind": "shallow donor"}]}, "ground_state": {"method": "r²SCAN", "program": "our DFT code", "energy_above_hull_meV_per_atom": 0, "magnetic_order": "none"}, "notes_on_the_results": {"notes": ["VASP then ran HSE06 on two of the defect's structures and on the perfect cell, with the atoms held. Those are the states that were stable in r²SCAN or might become so, with any other spin that lay lowest in PBEsol but that neither of the two could hold, and the hybrid hasn't tested any other charge. The valence-band top is the perfect cell's highest level, moved by r²SCAN's step from its k-point to the true top, and the gap of 1.1 eV is HSE06's by our DFT code. These values leave out spin–orbit coupling, which narrows the ground state's gap by 0.34 eV.", "As the Fermi level rises through the gap, the defect's charge goes from +1 to 0. (+1/0) is shallow: no deeper state of its electron was found, and a hydrogen-like model with a calculated band mass of 0.32 free-electron masses binds it by under 0.01 eV. No negative state was found to be stable in the gap.", "Counting from the valence-band top, the study from r²SCAN's energies, in the same gap, has (+1/0) shallow, under 0.01 eV from the conduction-band bottom by a hydrogen-like model.", "At a charge of +1, it has 2 N at 2.40 Å and 4 Bi at 3.46 Å, where Ca had 2 N at 2.44 Å and 4 Bi at 3.45 Å.", "Where La has a partly filled d or f shell, its levels are less sure, since its structures and spins come from semilocal functionals, and a hybrid too can misplace such a shell. At a charge of −1 the extra electrons spread widely from each of the search's usual starting structures that settled in PBEsol, whose conduction band lies too low. So three distorted starting structures were relaxed again at a k-point where that band lies 0.39 eV higher. None gave a settled structure with those electrons localised in the gap. A DX centre isn't ruled out."]}, "run_times": {"this_property": ["Our DFT code, HSE06 single point (5 atoms, 128 k-points): 8 s on 16 vCPUs (AMD EPYC).", "Our DFT code, r²SCAN single point with band energies (5 atoms, 256 k-points, bands at 4 k-points): 8 s on 4 vCPUs (Intel Xeon).", "Our DFT code, r²SCAN DFPT Γ-point phonons, permittivity and Born charges with their ground state (5 atoms, 500 k-points, 2,916-point k-mesh for the density and further k-points of its own for the field's response): 59 s on 4 vCPUs (AMD EPYC 9R45).", "pydefect, finite-size charge corrections, 10 runs: 2 s each on 4 vCPUs, summing to 20 s.", "Its runs, timed or not, include those on the perfect crystal, and the semilocal search for the defect's structures."]}}